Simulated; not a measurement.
{"formula": "MnHCl4", "space_group": "C2/c", "property": "magnetic ground state among collinear orders", "method": {"name": "r²SCAN+U+rVV10 (U = 1.7 eV on Mn)", "program": "dft", "known_error": "On oxides and halides with a U in our tests, it told rightly whether a magnet has a net moment or is an antiferromagnet in 158 of 184, missed measured ordered moments by 0.3 μB on average, and gave an order to 10 of 11 that really have none. Its competing phases and elements may have used any of our builds. Put on one zero, their energies agreed within 0.13 meV per atom in nine of ten, but about one magnetic run in fifty ended in another state."}, "notes": ["The moments are spins alone, and a site's is that within a sphere whose radius is about 0.4 of its atom's shortest bond.", "A label such as Cl1 counts that element's sites, in the structure's order.", "In our tests on five chlorides and bromides, the gap in r²SCAN with a U was up to 1.5 eV too narrow."], "caution": "Some of these results are doubtful; see the notes after them.", "structure": {"cell": {"a": 5.643, "b": 17.145, "c": 5.972, "beta": 95.69}, "sites": [["Mn", "4e", 0, 0.056, 0.25], ["H", "4e", 0, 0.649, 0.25], ["Cl", "8f", 0.2326, 0.0515, 0.5806], ["Cl", "8f", 0.244, 0.347, 0.8954]], "relaxed_in": "r²SCAN+U+rVV10 (U = 1.7 eV on Mn)", "starting_structure": "a calculated one from the Alexandria database"}, "values": {"magnetic_order": "antiferromagnetic", "kind_of_order_is_decided_in_this_method": true, "net_moment_μB_per_formula_unit": 0.0, "site_moments_μB": {"Mn": [3.74, -3.74], "Cl1": [0.06, -0.06]}, "list_of_orders": [{"order": "the ground state's order (spins opposed in all of the Mn–Mn pairs at 3.57 Å, none at 5.65 Å and none at 7.70 Å)", "energy_meV_per_magnetic_atom": -8.3}, {"order": "spins opposed in all of the Mn–Mn pairs at 3.57 Å, all at 5.65 Å and half at 7.70 Å", "energy_meV_per_magnetic_atom": -7.9}, {"order": "spins opposed in all of the Mn–Mn pairs at 3.57 Å, none at 5.65 Å and all at 7.70 Å", "energy_meV_per_magnetic_atom": -7.5}, {"order": "spins opposed in half of the Mn–Mn pairs at 3.57 Å, all at 5.65 Å and all at 7.70 Å", "energy_meV_per_magnetic_atom": -3.6}, {"order": "parallel spins", "energy_meV_per_magnetic_atom": 0}]}, "ground_state": {"method": "r²SCAN+U+rVV10", "program": "dft", "energy_above_hull_meV_per_atom": 63}, "notes_on_the_results": {"notes": ["By their coarse meshes of k-points, the list's energies can be several meV off.", "Spins are opposed in all of the Mn–Mn pairs at 3.55 Å. The spins form (010) layers 1.9 to 6.7 Å apart, two up and two down.", "This is the lowest state found from ten collinear starts. The list's distances and energies, per Mn, are from rougher runs with fewer k-points, on the structure relaxed from parallel spins. With the two compared states relaxed and with the full k-points, this state lies 9.0 meV per Mn below parallel spins. The list leaves out further states, from −3.1 up.", "The electrons with a U may settle in several states, and this is the lowest that a search found in this cell."]}}